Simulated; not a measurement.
{"material": "A free film of polar orthorhombic (Pca2₁) Hf0.5Zr0.5O2 with (111) faces, 5 layers of cations thick, at its crystal's own lattice, with 4 × (HF taken up) on each face of the cell", "series": ["A free film of polar orthorhombic (Pca2₁) Hf0.5Zr0.5O2 with (111) faces, 5 layers of cations thick, at its crystal's own lattice, with both faces ended alike. What changes is the ending.", "A free film of a compound in the phase polar orthorhombic (Pca2₁) with (111) faces, 5 layers of cations thick, at its crystal's own lattice, with 4 × (HF taken up) on each face of the cell. What changes is the compound.", "A free film of Hf0.5Zr0.5O2 with faces that come from the fluorite cube's {111}, 5 layers of cations thick, at its crystal's own lattice, with 4 × (HF taken up) on each face of the cell. What changes is the phase and its face.", "A free film of polar orthorhombic (Pca2₁) Hf0.5Zr0.5O2 with (111) faces, 5 layers of cations thick, at its crystal's own lattice, with n × (HF taken up) on each face of the cell. What changes is the number n."], "method": "Plane-wave PAW DFT in VASP 6.6.1, with static nuclei and a 600 eV cutoff, on a neutral periodic film of Zr10Hf10O40F8H8 with 14 Å of vacuum and a dipole correction. It was cut from the crystal's r²SCAN+rVV10 structure (indexed on a cell of 5.248, 5.039 and 5.061 Å at 90.0°, 90.2° and 90.0°), with a face of 7.142 × 7.275 Å at 60.9°. Hf and Zr fill alternate planes, which cross the film. Energies are on a 1×2 k-mesh that is shifted off Γ. Levels are on a 2×2 one with Γ, which can miss a band's edge, and so are HSE06's energies, as differences from r²SCAN+rVV10's. One-shot HSE06 is HSE06's energy and levels on r²SCAN+rVV10's orbitals, without self-consistency. There is no vibrational energy, substrate or electrode. The learned potential PET-MAD, with an electrostatic term of ours, relaxed 1722 arrangements of a face on 1 cut of the crystal, with the inside held, and then 48 whole films. It also relaxed 1 start made from the forms that like films take at another thickness or strain, in a smaller cell or in a like compound, or from its own with Hf and Zr exchanged. This film comes from such a start. With steps from PET-MAD, r²SCAN+rVV10 relaxed 4 structures, and this is the lowest that keeps the phase. The others ended +0.07, +0.08 and +0.13 eV from it. No larger cell was searched, and no other phase unless this film or a like one fell into it. Every atom was free, with no symmetry. The other functionals' values are single points on that structure and on its crystal's. By our own marks, a film keeps its phase if at most a twentieth of its middle layers' bonds break, as few are new, and as vectors they lie within 0.35 Å of the crystal's on average. A bond that moves by over 1.2 Å counts as broken.", "known_errors": ["We have no measured energy for this sort of ending.", "The crystals' ionisation energies in HSE06, one-shot or self-consistent, against 9 from photoemission on oxides and GaN: 7% off on average (our mark is 10%), and 3 are too large in size; the changes between them are 71% off (mark 50%), and 24 of 27 go the right way. This missed our marks.", "A search with twice the effort, from another seed, found a lower form, by over 0.02 J/m², in 3 of 34 films with an ending or moved ions that keep their phase. The largest gain was 0.09 J/m², or 8% of their mean surface energy.", "The records give the forms so found, but a film with no such start may have missed as much.", "With hydrogen on the faces, the levels depend on which of several nearly tied arrangements is lowest. In 33 of our first 94 watered films with several forms, those within 0.1 eV of each other differed by over 0.5 eV in the vacuum's step, and by up to 1.9 eV, or 30% of an ionisation energy.", "In PBEsol, Quantum ESPRESSO's energies for each area differ from VASP's by 1.1% on average, in 82 of our bare films.", "On average over the 306 of our bare Hf0.5Zr0.5O2 films that had both, one-shot HSE06 differs from self-consistent HSE06 by 0.2% in the energy for each area, +0.05 eV (+0.6%) in the ionisation energy and +0.13 eV (+2.4%) in the gap."], "doubts": ["Some of these results are doubtful; see the notes after them."], "thickness_at_the_crystal's_density_nm": 1.47, "r²SCAN+rVV10_phase": "Of the 53 bonds that its middle has as cut, it has broken 0, and it has made 0 new. As vectors they lie 0.10 Å from the crystal's. The coordination there is 6.6. So it keeps its phase.", "energies": {"about": "The film's energy over that of its crystal and the gases, for the area of its two faces, so it's their mean. The cell takes up 8 HF, as free molecules at 0 K.", "excess_energy_J_per_m2": {"r²SCAN+rVV10": -0.808, "r²SCAN": -0.902, "PBEsol": -0.807, "LDA": -1.048, "one-shot HSE06": -0.76}, "the_compound's_usual_phase": "monoclinic (P2₁/c)", "the_film's_energy_over_that_phase's_crystal_and_the_gases_meV_per_cation": {"r²SCAN+rVV10": -190.3, "r²SCAN": -201.0, "PBEsol": -173.5, "LDA": -253.5, "one-shot HSE06": -149.2}, "its_own_crystal's_part_of_that_meV_per_cation": {"r²SCAN+rVV10": 38.7, "r²SCAN": 54.6, "PBEsol": 55.2, "LDA": 43.3, "one-shot HSE06": 66.1}, "coverage": "8.81 × (HF taken up) per nm²", "energy_of_the_change_from_the_bare_film_eV": {"for": "each (HF taken up)", "r²SCAN+rVV10": -1.75, "r²SCAN": -1.64, "PBEsol": -1.528, "LDA": -1.868, "one-shot HSE06": -1.456, "methods_agree_on_the_sign": "yes"}}, "r²SCAN+rVV10_stress": {"about": "The film's stress beyond its crystal's, as the mean of its two faces. It's positive where a face would shrink, and x is along the cell's first axis.", "excess_stress_N_per_m": {"xx": -0.91, "yy": 0.22, "xy": -0.1}}, "r²SCAN+rVV10_polarisation": {"the_crystal's_bound_charge_by_formal_charges": "0.87 e on each face of the cell (31 μC/cm²), positive on the bottom", "cations'_mean_shift_against_the_anions_along_x_y_and_the_normal_A": {"in_the_crystal": [0.204, -0.127, -0.16], "in_the_film's_middle": [0.195, -0.114, -0.061]}, "about_that_shift": "The film's is the crystal's, plus the mean change in each middle cation's offset from the centre of the 8 anions that are its nearest in the unstrained crystal. ", "that_shift_in_the_middle_along_the_crystal's_as_percent_of_it": 77}, "levels_eV": {"the_top's_vacuum_over_the_bottom's": {"r²SCAN+rVV10": 2.48, "r²SCAN": 2.49, "PBEsol": 2.3, "LDA": 2.32}, "about_the_edges": "Against the vacuum beside each face. The film's own edges are its last filled and first empty levels, wherever in the film they lie. The crystal's edges are those of the bulk, placed by the mean potential at the middle layers' cations, so they leave out surface states and confinement.", "the_film's_own_edges": {"r²SCAN+rVV10": {"top": {"ionisation_energy": 8.35, "electron_affinity": 4.71}, "bottom": {"ionisation_energy": 5.86, "electron_affinity": 2.23}, "gap": 3.64}, "one-shot HSE06": {"top": {"ionisation_energy": 9.16, "electron_affinity": 4.21}, "bottom": {"ionisation_energy": 6.68, "electron_affinity": 1.72}, "gap": 4.95}}, "the_crystal's_edges": {"r²SCAN+rVV10": {"top": {"ionisation_energy": 8.88, "electron_affinity": 4.33}, "bottom": {"ionisation_energy": 6.4, "electron_affinity": 1.85}, "gap": 4.55}, "one-shot HSE06": {"top": {"ionisation_energy": 9.63, "electron_affinity": 3.85}, "bottom": {"ionisation_energy": 7.15, "electron_affinity": 1.37}, "gap": 5.78}}, "change_in_the_crystal's_ionisation_energy_from_the_bare_film_as_the_faces'_mean": {"r²SCAN+rVV10": 0.33, "one-shot HSE06": 0.33, "methods_agree_on_the_sign": "yes"}}, "r²SCAN+rVV10_structure": {"about": "Coordinations are Hoppe's effective ones, with their weighted bond lengths. An anion's charge is Bader's, with its hydrogens'. A face's anions are those down to 1.2 Å under its outer layer of cations.", "space_group_within_0.05_A": "P1", "its_cut_leaves_two_like_faces": false, "the_crystal": {"coordination": 6.8, "bond_A": 2.139, "bader_charge_e": 2.67, "anions": ["4 O on 3 cations at 2.11 Å, -1.33 e", "4 O on 4 cations at 2.18 Å, -1.35 e"]}, "layers_of_cations_from_the_top": {"coordination": [6.6, 6.6, 6.6, 6.7, 6.5], "bond_A": [2.111, 2.132, 2.132, 2.134, 2.122], "bader_charge_e": [2.72, 2.67, 2.67, 2.68, 2.7]}, "spacings_between_them_A": [2.952, 2.967, 2.953, 3.043], "their_changes_from_the_crystal's_percent": [0.1, 0.6, 0.2, 3.2], "each_face's_anions_and_any_foreign_ones_inside": {"top": ["2 F on 1 cation at 1.96 Å, -0.73 e", "2 F on 2 cations at 2.12 Å, -0.76 e", "4 O on 3 cations at 2.10 Å, -1.31 e", "2 O on 4 cations at 2.18 Å, -1.34 e", "1 OH2 on 0 cations, +0.06 e", "1 OH2 on 1 cation at 2.14 Å, +0.04 e"], "bottom": ["2 F on 1 cation at 1.98 Å, -0.74 e", "1 F on 2 cations at 2.30 Å, -0.79 e", "3 O on 3 cations at 2.11 Å, -1.30 e", "2 O on 4 cations at 2.20 Å, -1.34 e", "1 OH on 2 cations at 2.18 Å, -0.67 e", "1 OH on 3 cations at 2.28 Å, -0.67 e", "1 OH2 on 1 cation at 2.30 Å, +0.05 e"], "inside": ["1 F on 3 cations at 2.28 Å, -0.81 e"]}, "cell_A": [[7.142, 0.0, 0.0], [3.541, 6.355, 0.0], [0.0, 0.0, 31.7]], "fractional_positions": {"O": "0.1530 0.6419 0.7797; 0.4808 0.4724 0.7362; 0.3294 0.8574 0.6885; 0.8016 0.3165 0.6808; 0.1411 0.6498 0.6719; 0.6818 0.6859 0.6499; 0.1394 0.1809 0.6404; 0.5028 0.2711 0.6375; 0.9283 0.9574 0.6148; 0.4108 0.6436 0.6032; 0.9922 0.5396 0.5992; 0.4755 0.9893 0.5956; 0.8069 0.3372 0.5760; 0.3382 0.3547 0.5562; 0.7918 0.8678 0.5480; 0.1792 0.9537 0.5443; 0.5927 0.6428 0.5193; 0.0616 0.3358 0.5094; 0.6510 0.2267 0.5060; 0.1377 0.6773 0.5047; 0.4639 0.0235 0.4839; 0.9967 0.0399 0.4634; 0.4498 0.5486 0.4535; 0.8370 0.6421 0.4505; 0.2471 0.3245 0.4260; 0.7223 0.0201 0.4160; 0.3136 0.9085 0.4144; 0.7973 0.3616 0.4110; 0.1210 0.7126 0.3921; 0.6519 0.7242 0.3695; 0.1112 0.2240 0.3606; 0.4903 0.3221 0.3574; 0.9785 0.5992 0.3225; 0.3643 0.7131 0.3224; 0.4630 0.0393 0.3169; 0.7666 0.3919 0.3088; 0.3134 0.3967 0.2761; 0.7770 0.9136 0.2665; 0.0921 0.0448 0.2646; 0.6509 0.3217 0.2300", "H": "0.0922 0.7902 0.7719; 0.0525 0.6017 0.7677; 0.3452 0.5383 0.7565; 0.6125 0.3789 0.7504; 0.1492 0.0054 0.2364; 0.7746 0.9056 0.2361; 0.7473 0.3821 0.2301; 0.5139 0.4344 0.2203", "F": "0.9970 0.0136 0.7411; 0.8847 0.5703 0.7301; 0.2719 0.2537 0.7064; 0.7321 0.9704 0.6958; 0.9012 0.0001 0.3336; 0.9192 0.4920 0.2491; 0.5018 0.7509 0.2461; 0.1578 0.7125 0.2231", "Hf": "0.0083 0.9933 0.6789; 0.9881 0.4756 0.6729; 0.6725 0.6700 0.5813; 0.6543 0.1662 0.5806; 0.3274 0.3587 0.4883; 0.3161 0.8451 0.4859; 0.9914 0.0404 0.3979; 0.9738 0.5333 0.3925; 0.6505 0.7140 0.3007; 0.6144 0.2254 0.2974", "Zr": "0.4851 0.5352 0.6703; 0.4672 0.0152 0.6626; 0.1478 0.2165 0.5755; 0.1343 0.7093 0.5748; 0.8042 0.8998 0.4838; 0.7930 0.3921 0.4798; 0.4644 0.5826 0.3886; 0.4558 0.0706 0.3862; 0.1157 0.2798 0.2980; 0.1329 0.7286 0.2850"}}, "notes_on_the_results": {"doubts": ["By formal charges, the crystal's polarisation and any moved ions leave over 11 μC/cm² on each face. So its energy and stress include those of the field and the changed polarisation throughout it, and aren't its faces' own.", "Some of its molecules are on no cation, and can turn at little cost, so its levels and the vacuum's step are those of just one of many nearly tied arrangements."]}, "run_times": ["a crystal's r²SCAN+rVV10 relaxation in VASP, with steps from PET-MAD, 2 runs (12 atoms): 255 to 281 s each on 16 vCPUs (AMD EPYC, Intel Xeon).", "a search of the faces with the learned potential PET-MAD, 5 runs (60 to 76 atoms): 336 to 1,270 s each on 16 vCPUs (AMD EPYC, Intel Xeon).", "a film's r²SCAN+rVV10 relaxation in VASP, with steps from PET-MAD, 8 runs (60 to 76 atoms): 705 to 2,332 s each on 16 vCPUs (AMD EPYC, Intel Xeon).", "relaxations with the learned potential PET-MAD, 3 runs (60 to 76 atoms): 50 to 122 s each on 8 vCPUs (AMD EPYC, Intel Xeon).", "a film's single points in VASP, in r²SCAN+rVV10, r²SCAN, PBEsol and the LDA, with Bader's charges by critic2, 2 runs (60 to 76 atoms): 1,193 to 1,786 s each on 16 vCPUs (AMD EPYC, Intel Xeon).", "a film's one-shot HSE06 single point in VASP, after one in r²SCAN+rVV10 (76 atoms): 1,357 s on 32 vCPUs (AMD EPYC).", "a crystal's single points in VASP, in r²SCAN+rVV10, r²SCAN, PBEsol and the LDA, with Bader's charges by critic2 (12 atoms): 248 s on 8 vCPUs (AMD EPYC).", "a crystal's one-shot HSE06 single point in VASP, after one in r²SCAN+rVV10, 3 runs (12 atoms): 174 to 248 s each on 8 vCPUs (AMD EPYC).", "a crystal's single points in VASP, in r²SCAN+rVV10, r²SCAN, PBEsol and the LDA, with Bader's charges by critic2, 2 runs (12 atoms): 169 to 322 s each on 16 vCPUs (AMD EPYC).", "a film's one-shot HSE06 single point in VASP, after one in r²SCAN+rVV10 (60 atoms): 1,183 s on 16 vCPUs (Intel Xeon).", "a molecule's r²SCAN+rVV10 relaxation in VASP, and its single points in the other functionals (2 atoms): 496 s on 16 vCPUs (AMD EPYC)."]}